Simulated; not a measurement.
{"formula": "TlCu6O8I", "space_group": "Fm-3m", "property": "band gap", "method": {"name": "HSE06, without phonons or spin–orbit coupling", "program": "dft", "known_error": "In our tests HSE06 and r²SCAN disagreed on which magnets are half-metals, as on Co₂MnSi and Co₂FeSi, and we have no test of one spin's gap against measurement."}, "notes": ["HSE06 exaggerates a metal's splitting of the spins, and can make a half-metal of one that really has no such gap, or no moments.", "The calculation keeps the crystal's symmetry, so it could miss a gap that needs orbitals or charges to order, or atoms to pair.", "The remaining notes are on the crystal's structure and ground state.", "Without a U, r²SCAN can turn an insulating oxide or halide with moments into a metal.", "r²SCAN can give a metal moments that are too large, or that the real one lacks, and can choose the wrong order."], "caution": "The crystal's structure or ground state is in some doubt; see the notes after the results.", "structure": {"cell": {"a": 9.234}, "sites": [["Tl", "4a", 0, 0, 0], ["Cu", "24d", 0, 0.25, 0.25], ["I", "4b", 0.5, 0.5, 0.5], ["O", "32f", 0.145, 0.145, 0.145]], "relaxed_in": "r²SCAN", "starting_structure": "a calculated one, made by putting other elements into a structure from the Materials Project or the Crystallography Open Database and relaxing it with the learned potential PET-OMat"}, "values": {"band_gap_eV": 0.0, "gap_of_one_spin_eV": 2.55, "sizes_of_the_largest_moments_within_atomic_spheres_μB": {"Cu": 0.57}}, "ground_state": {"method": "r²SCAN", "program": "dft", "energy_above_hull_meV_per_atom": 0, "band_gap_eV": 0.0, "band_gap_with_spin_orbit_eV": 0.0, "magnetic_order": "ferromagnetic", "kind_of_order_is_decided_in_this_method": false}, "notes_on_the_results": {"notes": ["It is a half-metal in HSE06: the minority spin has a gap of 2.55 eV, with the Fermi level about 0.7 eV above the gap's lower edge.", "In r²SCAN it isn't a half-metal.", "The remaining notes are on the crystal's structure and ground state.", "The magnetic order is undecided, since the lowest states are too close to rank with confidence."]}, "run_times": {"this_property": ["HSE06 single point with band energies, 2 runs (16 atoms, 4×4×4 k-mesh, bands at 2 k-points, spin-polarised): 32 to 66 s each on 16 vCPUs.", "PBEsol+U single point, 2 runs (16 atoms, 16 k-points, spin-polarised): 5 to 8 s each on 4 vCPUs (Intel Xeon).", "PBEsol+U search for the lowest filling of the orbitals (16 atoms, 16 k-points, spin-polarised, light settings): 32 s on 4 vCPUs (Intel Xeon).", "Together these used 29 vCPU-minutes."]}}